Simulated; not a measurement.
{"formula": "CaSnO2S", "space_group": "P4mm", "property": "band gap under pressure", "method": {"name": "r²SCAN, from cells of slightly less and more volume with the shape and atoms relaxed, at 0 K", "program": "dft", "known_error": "In our tests of r²SCAN on nine mostly stiff crystals without moments, the gap's dE/d ln V was on average 1.0 eV from the measured one and its dE/dP 7 meV per GPa, though a soft crystal's error per GPa can be many times that."}, "notes": ["The slopes leave out spin–orbit coupling, which can change them.", "The remaining notes are on the crystal's structure and ground state.", "The gap in r²SCAN is typically 20 to 30% too narrow, by our tests."], "values": {"gap_slope_with_pressure_meV_per_GPa": 95.5, "gap_slope_with_log_volume_eV": -9.04, "least_direct_gap_slope_with_log_volume_eV": -8.07, "hydrostatic_bulk_modulus_GPa": 94.7}, "structure": {"cell": {"a": 3.842, "c": 5.791}, "sites": [["Ca", "1a", 0, 0, 0], ["Sn", "1b", 0.5, 0.5, 0.3708], ["O", "2c", 0.5, 0, 0.2438], ["S", "1b", 0.5, 0.5, 0.7784]], "relaxed_in": "r²SCAN", "starting_structure": "a calculated one from the Open Quantum Materials Database"}, "ground_state": {"method": "r²SCAN", "program": "dft", "energy_above_hull_meV_per_atom": 22, "band_gap_eV": 1.19, "band_gap_with_spin_orbit_eV": 1.2, "magnetic_order": "none"}, "notes_on_the_results": {"notes": ["With 2% less and more volume (steps of 0.02 in ln V), and the shape and atoms relaxed, the pressure changes by +1.98 and −1.80 GPa, which is a bulk modulus of 94.7 GPa. Each 1% of volume changes a by 0.26% and c by 0.48%.", "The r²SCAN gap changes by +184 meV when squeezed and by −178 meV when stretched, so dE/d ln V is −9.04 eV and dE/dP is 95.5 meV per GPa.", "The least direct gap changes by +163 meV when squeezed and by −160 meV when stretched, so its dE/d ln V is −8.07 eV and its dE/dP is 85.2 meV per GPa."]}, "run_times": {"this_property": ["r²SCAN relaxation in a fixed cell, 5 runs (5 atoms, 490 k-points): from 9 s (2 steps) to 18 s (4 steps) on 4 vCPUs, summing to 69 s.", "r²SCAN single point with band energies, 3 runs (5 atoms, 100 k-points): from 7 s to 8 s (both of those: bands at 46 k-points) on 4 vCPUs (AMD EPYC), summing to 22 s.", "Together these used 6.1 vCPU-minutes."]}}